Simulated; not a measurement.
{"formula": "Ca3In12Ga", "space_group": "P4/mmm", "property": "electric field gradients and quadrupole couplings", "method": {"name": "r²SCAN", "program": "dft", "known_error": "In our tests on 74 crystals, 83 quadrupole couplings of various elements lay typically 10% from the measured ones, and within 25% four times in five, though small ones can be far off."}, "notes": ["The gradients are for atoms at rest. Vzz is the tensor's principal value of largest size. A coupling is the size of eQVzz/h, for the isotope's tabulated quadrupole moment Q (Stone, IAEA, INDC(NDS)-0833, 2021). A site's number counts its element's sites in the structure's order.", "Spin–orbit coupling is left out, which can move the gradients at and beside In. In our tests it moved some heavy elements' by next to nothing, and Bi's in Bi₂Se₃ by over half."], "caution": "Some of these results are doubtful; see the notes after them.", "structure": {"cell": {"a": 4.65, "c": 18.787}, "sites": [["Ca", "1a", 0, 0, 0], ["Ca", "2g", 0, 0, 0.2536], ["In", "1c", 0.5, 0.5, 0], ["In", "1d", 0.5, 0.5, 0.5], ["In", "2h", 0.5, 0.5, 0.2465], ["In", "4i", 0, 0.5, 0.1263], ["In", "4i", 0, 0.5, 0.3813], ["Ga", "1b", 0, 0, 0.5]], "relaxed_in": "r²SCAN", "starting_structure": "a calculated one from the Alexandria database"}, "values": {"sites": {"Ca1": {"Vzz_1e21_V_per_m2": null}, "Ca2": {"Vzz_1e21_V_per_m2": 0.22, "asymmetry": 0.0, "isotope": "43Ca", "quadrupole_coupling_size_MHz": 0.215, "highest_NQR_line_MHz": 0.046}, "In1": {"Vzz_1e21_V_per_m2": 7.19, "asymmetry": 0.0, "isotope": "115In", "quadrupole_coupling_size_MHz": 134, "highest_NQR_line_MHz": 22.4}, "In2": {"Vzz_1e21_V_per_m2": -4.88, "asymmetry": 0.0, "isotope": "115In", "quadrupole_coupling_size_MHz": 91.2, "highest_NQR_line_MHz": 15.2}, "In3": {"Vzz_1e21_V_per_m2": 7.21, "asymmetry": 0.0, "isotope": "115In", "quadrupole_coupling_size_MHz": 135, "highest_NQR_line_MHz": 22.4}, "In4": {"Vzz_1e21_V_per_m2": 6.15, "asymmetry": 0.45, "isotope": "115In", "quadrupole_coupling_size_MHz": 115, "highest_NQR_line_MHz": 18.8}, "In5": {"Vzz_1e21_V_per_m2": -2.7, "asymmetry": 0.78, "isotope": "115In", "quadrupole_coupling_size_MHz": 50.4, "highest_NQR_line_MHz": 7.98}, "Ga": {"Vzz_1e21_V_per_m2": 1.28, "asymmetry": 0.0, "Vzz_axis": "along c", "isotope": "69Ga", "quadrupole_coupling_size_MHz": 5.31, "highest_NQR_line_MHz": 2.65}}}, "ground_state": {"method": "r²SCAN", "program": "dft", "energy_above_hull_meV_per_atom": 52, "magnetic_order": "none"}, "notes_on_the_results": {"notes": ["In 10²¹ V/m², Vzz comes out as −0.02 (asymmetry 0.00) at Ca1. That isn't given as a value, since it changes much with the k-points.", "At Ga, a coarser mesh of k-points changes the gradient by 11%.", "By Löwdin's projections, Ga's p orbital along the axis of Vzz holds 0.53 electrons, and the two across it 0.57 each on average. These counts move charge from anions to cations, so they compare only between sites with like neighbours, and to about 0.03 electron. In our tests an imbalance of under 0.2 electron followed the gradient poorly.", "At Ca2, In1, In2, In3, In4 and In5, a coarser mesh of k-points may change the gradient by up to a quarter, or by 0.04 × 10²¹ V/m² where it is small."]}, "run_times": {"this_property": ["r²SCAN single point with electric field gradients, 2 runs (16 atoms): 12 s (256 k-points) and 16 s (484 k-points) on 16 vCPUs (AMD EPYC).", "r²SCAN single point (16 atoms, 600 k-points): 30 s on 16 vCPUs (AMD EPYC).", "Together these used 15 vCPU-minutes."]}}